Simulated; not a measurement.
{"formula": "ZrMn6Ge6", "space_group": "P6/mmm", "property": "surface energy and work function", "of": {"face": "(1 0 -1 1)", "termination": "2 Ge, with 3 Mn at 0.34 Å beneath it as cut"}, "method": {"name": "r²SCAN on a slab", "program": "dft", "known_error": "In our r²SCAN tests on four faces of Fe and Ni, work functions were 0.25 to 1.0 eV too low, and Fe's mean surface energy matched measurement; other magnets' are untested."}, "notes": ["The slab was started in the crystal's magnetic order, and no other was tried at the face.", "The surface stress is rough: in our test on one face of a metal, it went from 0.8 to 1.9 N/m with the mesh and the thickness.", "The moments are sizes, for each element's outermost atoms, however deep those lie. Each is within a sphere whose radius is about 0.4 of its atom's shortest bond, so a change in that bond at the face changes the value by that alone.", "The slab is bare and stoichiometric. A learned potential (PET-OMat) chose its cut and starting positions, from which r²SCAN relaxed it. A reconstruction may have been missed, and no other thickness was tried.", "The remaining notes are on the crystal's structure and ground state.", "r²SCAN can give a metal moments that are too large, or that the real one lacks, and can choose the wrong order."], "values": {"surface_energy_J_per_m2": 1.45, "work_function_eV": 4.57, "tensile_surface_stress_averaged_over_directions_N_per_m": 0.8, "outer_atoms_move_out_from_slab_middle_A": {"Ge": -0.02}, "moment_within_spheres_of_topmost_atoms_μB": {"Mn": 3.47}, "their_moment_within_spheres_in_the_crystal_μB": {"Mn": 2.44}}, "structure": {"cell": {"a": 5.104, "c": 8.147}, "sites": [["Zr", "1a", 0, 0, 0], ["Mn", "6i", 0.5, 0, 0.2499], ["Ge", "2c", "1/3", "2/3", 0], ["Ge", "2d", "1/3", "2/3", 0.5], ["Ge", "2e", 0, 0, 0.3393]], "relaxed_in": "r²SCAN", "starting_structure": "a measured one from the Crystallography Open Database", "slab": {"atoms": 78, "thickness_A": 11.7, "surface_cell": {"a": 5.1, "b": 18.54, "gamma": 90.0}}}, "ground_state": {"method": "r²SCAN", "program": "dft", "energy_above_hull_meV_per_atom": 4, "magnetic_order": "antiferromagnetic"}, "notes_on_the_results": {"notes": ["The cut breaks 21.1 Mn–Ge (2.51 to 2.65 Å), 8.5 Mn–Mn (2.55 Å), 8.5 Zr–Mn (3.26 Å), 4.2 Zr–Ge (2.95 Å) and 2.1 Ge–Ge (2.62 Å) bonds per nm², for the two new faces together."]}, "run_times": {"this_property": ["The learned potential PET-OMat, first guess at the structure, which DFT may not use (26 atoms): 10 s on 4 vCPUs (Intel Xeon).", "The learned potential PET-OMat, screening and relaxations of candidate slabs, 3 runs (at most 96 atoms): from 55 s (1 face) to 2.2 min (5 faces) on 16 vCPUs (AMD EPYC), summing to 4.5 min.", "r²SCAN relaxation in a fixed cell, 4 runs (spin-polarised, cell with vacuum): from 35 s (26 atoms, 64 k-points, 4 steps) to 4.7 min (78 atoms, 16 k-points, 6 steps) on 16 vCPUs (AMD EPYC), summing to 11 min.", "r²SCAN single point, 8 runs (spin-polarised): from 40 s (26 atoms, 484 k-points) to 4.1 min (78 atoms, 44 k-points, cell with vacuum) on 16 vCPUs (AMD EPYC), summing to 21 min.", "Together these used 9.8 vCPU-hours.", "These runs were for 4 cuts of its faces together."]}}